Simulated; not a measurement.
{"formula": "Mn3In2Cl8", "space_group": "C2/m", "property": "lattice thermal conductivity", "of": {"temperature_K": 300}, "method": {"name": "the phonons' Boltzmann equation with three-phonon, four-phonon and isotope scattering but none by spins, and wave-like tunnelling between branches, on forces from r²SCAN+U+rVV10", "program": "The DFT code, phono3py 4.13 and FourPhonon 1.3, with our own scripts for the force constants", "known_error": "In our tests near 300 K, some in PBEsol, crystals that were too anharmonic for this method or had imaginary modes came out at 0.3 to 4 times the measured value."}, "notes": ["The crystal is taken as perfectly ordered, and any mixing of its elements on one kind of site, as in a solid solution, would usually lower the conductivity, and greatly if their masses differ widely.", "An element's sites are numbered in the order in which the structure lists them.", "Wavevectors q are in the reciprocal axes of the conventional cell.", "The remaining notes are on the crystal's structure and ground state.", "In our tests on five chlorides and bromides, the gap in r²SCAN with a U was up to 1.5 eV too narrow.", "r²SCAN+U+rVV10 can choose the wrong magnetic order, or give one to a crystal that really has none."], "caution": "Some of these results are doubtful; see the notes after them.", "values": {"conductivity_W_per_m_K": null}, "structure": {"cell": {"a": 15.397, "b": 7.456, "c": 6.481, "beta": 107.14}, "sites": [["Mn", "2a", 0, 0, 0], ["Mn", "4h", 0, 0.2587, 0.5], ["In", "4i", 0.2745, 0, 0.8404], ["Cl", "4i", 0.0953, 0, 0.3982], ["Cl", "4i", 0.3955, 0, 0.5558], ["Cl", "8j", 0.0935, 0.2376, 0.8908]], "relaxed_in": "r²SCAN+U+rVV10 (U = 1.7 eV on Mn)", "starting_structure": "a calculated one from the Alexandria database"}, "ground_state": {"method": "r²SCAN+U+rVV10", "program": "dft", "energy_above_hull_meV_per_atom": 38, "magnetic_order": "antiferromagnetic"}, "notes_on_the_results": {"notes": ["The conductivity isn't settled, since at 300 K the calculated widths of its phonons are on average 8.4% of their frequencies, and we trust this perturbation theory only up to 8%. The fitted force constants give no imaginary phonon.", "The solution itself came to 0.56 W/(m K), as a mean over directions. That and the figures below may be far off, and count as no values. In our tests, crystals that were too anharmonic mostly came out at 0.4 to 0.9 times their measured conductivities, but CuI at 4 times. The force constants were fitted to the forces in 54 randomly displaced supercells, with Born charges found by perturbation theory with PBEsol+U, on the crystal as relaxed in that, with a U of 3.9 eV on Mn.", "By direction, the solution came to 0.39 W/(m K) along a, 0.62 along b and 0.68 along c, and its principal values are 0.37, 0.62 and 0.68. The lowest lies 3° from the normal to b and c.", "The forces are those of the antiferromagnetic state that was calculated, at 0 K. Its spins then have less symmetry than the crystal, so the fit averages the force constants over their domains, and misses the harmonic forces by 0.6%. Heat that the spins carry is left out, and so is their scattering of phonons. That scattering would lower the lattice's part, above all where the spins are disordered. In our test at 300 K, MnF₂, MnO and MnTe, and NiO and Fe₂O₃ with a U, came out at 0.7 to 1.4 times their measured conductivities, but Cr₂O₃ at 3.4 times.", "The heat capacity is 1.45 MJ/(m³ K). In displacements as large as classical thermal motion's, the cubic forces are 27% of the harmonic ones. The strongest bonds set that figure, which says little of a loosely held atom. Over all the modes, most of which carry little heat, the phonons' widths are on average 8.4% of their frequencies. Four-phonon collisions make 15% of the scattering of those that carry the heat.", "Half of the heat is carried by phonons below 27 cm⁻¹, and nine tenths below 141, in a spectrum that reaches 283. Half is carried by free paths of over 4.7 nm, in modes that hold 1.2% of the heat capacity. Half is carried by phonons that are faster than 1.4 km/s, and half by those that live longer than 3.5 ps. These medians follow whichever modes still carry the heat, so more scattering can raise them.", "By frequency, in steps of 20 cm⁻¹ from zero, the shares of the heat are 33, 34, 7, 6, 5, 3, 2, 2, 2 and 2%, with 4% above 200. By branch, counted from the lowest at each wavevector, the first 6 carry 20, 26, 20, 3, 1 and 2%, and the other 33 together 29%.", "These are the 8 modes with the largest shares of the heat on this mesh of 810 wavevectors, each with its number of equivalent wavevectors, its frequency, speed and lifetime, and their joint share: branch 3 at q = (0, 1/9, 0), ×2, 17 cm⁻¹, 3.1 km/s, 19 ps, 3.1%; branch 3 at q = (0, 0, 1/9), ×2, 20 cm⁻¹, 3.2 km/s, 11 ps, 2.1%; branch 3 at q = (0, 1/9, 1/9), ×4, 25 cm⁻¹, 2.9 km/s, 7.5 ps, 1.9%; branch 2 at q = (0, 1/9, 0), ×2, 8 cm⁻¹, 1.7 km/s, 41 ps, 1.9%; branch 3 at q = (1/5, 1/9, −1/9), ×4, 25 cm⁻¹, 2.9 km/s, 7.6 ps, 1.8%; branch 1 at q = (1/5, 0, −1/9), ×2, 8 cm⁻¹, 1.6 km/s, 34 ps, 1.7%; branch 2 at q = (1/5, 0, 0), ×2, 7 cm⁻¹, 1.8 km/s, 33 ps, 1.5%; branch 3 at q = (1/5, 0, −1/9), ×2, 21 cm⁻¹, 3.1 km/s, 8.9 ps, 1.5%. The modes nearest Γ also stand for the longer waves that the mesh misses, so their shares, and those of the lowest frequencies, depend on the mesh. The four-phonon rates are sampled at random, so the lifetime and share of a mode that is scattered mostly that way can be far off.", "It would be 11% higher without four-phonon scattering, the same with one isotope of each element, and the same by relaxation times, which treat every collision as resisting the flow. Tunnelling between modes gives 43% of it, or 0.24 W/(m K), which is left out of the shares of the heat above. Our own correction for the longest sound waves, which phono3py's mesh samples poorly, gives 7% of the conductivity. In grains of 100 nm, whose walls scatter every phonon, it is 0.52 W/(m K), or 93% as much. That includes 0.24 W/(m K) of tunnelling, which was calculated again with the walls' scattering added to the modes' widths. Of the heat in those grains, tunnelling aside, half is carried below 30 cm⁻¹ and nine tenths below 153, and the lowest three branches carry 61%. With tunnelling, the conductivity within such a grain is 0.37 W/(m K) along a, 0.57 along b and 0.63 along c. Tunnelling isn't calculated again for the mean values without four-phonon scattering and with one isotope of each element, but is held at 0.24 W/(m K).", "By the fitted force constants, the lowest optical mode at Γ is 35 cm⁻¹, with 60% of its kinetic energy on In and 30% on Cl (27% on Cl3); and the lowest mode of the waves that double the cell, at q = (1, 0, 1/2), is 20 cm⁻¹, with 55% of its kinetic energy on In, 33% on Cl (20% on Cl3) and 12% on Mn (12% on Mn1). Under 40 cm⁻¹ the fit can be off by tens of cm⁻¹, and can hide a weak instability. A mode can be low because its atoms are heavy, so these shares needn't show which atom is held most loosely.", "At 300 K its phonons are strongly damped. Heat then also shifts their frequencies, which is left out, and can change the value by a third or more.", "A separate calculation of its harmonic spectrum, by frozen waves, found no imaginary mode at its own wavevectors."]}, "run_times": {"this_property": ["Drawing of randomly displaced supercells: 2 s on 4 vCPUs (Intel Xeon).", "r²SCAN+U+rVV10 single point, 58 runs (spin-polarised): from 9 s (78 atoms, 1 k-point) to 3.5 min (130 atoms, 4 k-points) on 16 vCPUs, summing to 50 min.", "PBEsol+U single point (26 atoms, 18 k-points, spin-polarised): 6 s on 16 vCPUs (AMD EPYC).", "PBEsol+U relaxation, 2 runs (26 atoms, spin-polarised): 22 s (18 k-points, 7 steps) and 31 s (72 k-points, 2 steps) on 16 vCPUs.", "PBEsol+U single point with band energies, 3 runs (26 atoms, 72 k-points, spin-polarised): from 37 s (bands at 38 k-points) to 1.9 min (bands at 70 k-points) on 16 vCPUs, summing to 3.3 min.", "PBEsol+U DFPT permittivity and Born charges with their ground state (26 atoms, 16 k-points, further k-points of its own for the field's response, spin-polarised): 3.4 min on 16 vCPUs (Intel Xeon).", "phono3py and FourPhonon, phonon Boltzmann transport with three-phonon scattering and randomly sampled four-phonon processes, after a fit of force constants to given forces (13 atoms, 810 three-phonon q-points): 9.7 min on 16 vCPUs (AMD EPYC).", "Together these used 18 vCPU-hours."]}}